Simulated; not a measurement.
{"formula": "CsHS2O6F2", "space_group": "C2/c", "property": "effective masses", "method": {"name": "r²SCAN without spin–orbit coupling or phonons, as the bare bands' conductivity masses, averaged over each edge's carriers at 300 K", "program": "The DFT code and BoltzTraP2 26.3.1", "known_error": "We have no test on bands as narrow as its holes', whose masses depend strongly on the functional, and whose real carriers often hop as small polarons, while in our tests the electrons' masses of 12 semiconductors were 8% off HSE06's."}, "notes": ["A carrier's mass is the harmonic mean over directions.", "The distance to the next band is the least at one k-point, among the states within 0.1 eV of the edge.", "A density-of-states mass gives the effective density of states at 300 K, and can lie under the conductivity mass where a band isn't parabolic.", "Values are capped at 50 mₑ. A heavier mass is only rough, and the interpolation's noise can make it far too light.", "Coordinates of k are in the reciprocal axes of the conventional cell.", "The remaining notes are on the crystal's structure and ground state.", "The gap in r²SCAN is typically 20 to 30% too narrow, by our tests."], "values": {"electron_mass_mₑ": 0.58, "electron_masses_by_direction_mₑ": {"along b": 0.56, "along c": 0.58, "normal to the bc plane": 0.6}, "electron_density_of_states_mass_mₑ": 0.57, "effective_density_of_conduction_states_at_300_K_per_cm3": 1.1e+19, "conduction_bottom_at": "Γ", "distance_to_the_next_conduction_band_eV": 1.4, "hole_mass_mₑ": 18, "hole_masses_by_direction_mₑ": {"at 2° from c": 9.3, "at 2° from the normal to the bc plane": 17, "along b": "over 50"}, "hole_density_of_states_mass_mₑ": 15, "effective_density_of_valence_states_at_300_K_per_cm3": 1.5e+21, "valence_top_at": "zone-boundary point k = (1, 0, 0)", "distance_to_the_next_valence_band_eV": 0.0}, "structure": {"cell": {"a": 13.642, "b": 7.655, "c": 9.483, "beta": 129.38}, "sites": [["Cs", "4e", 0, 0.1156, 0.25], ["H", "4c", 0.25, 0.25, 0], ["S", "8f", 0.1711, 0.3474, 0.7179], ["O", "8f", 0.0768, 0.2142, 0.6455], ["O", "8f", 0.2193, 0.3853, 0.6245], ["O", "8f", 0.2263, 0.1641, 0.0811], ["F", "8f", 0.1015, 0.4784, 0.2015]], "relaxed_in": "r²SCAN", "starting_structure": "a calculated one from the Materials Project"}, "ground_state": {"method": "r²SCAN", "program": "dft", "energy_above_hull_meV_per_atom": 0, "magnetic_order": "none"}, "notes_on_the_results": {"notes": ["Holes, whose edge lies at the zone-boundary point k = (1, 0, 0): 9.35 mₑ at 2° from c, 17.3 at 2° from the normal to the bc plane and 170 along b, with a harmonic mean of 17.6. Their density-of-states mass, with all bands and valleys, is 15.2 mₑ. At the edge's own wavevector, the next band lies 0.15 eV lower. Among the states within 0.1 eV of the edge, that vertical distance falls to zero."]}, "run_times": {"this_property": ["r²SCAN single point with band energies, 5 runs (24 atoms, 3×3×3 k-mesh): from 10 s (bands at 46 k-points) to 22 s (bands at 320 k-points) on 16 vCPUs (AMD EPYC), summing to 87 s.", "r²SCAN single point with band energies (24 atoms, 3×3×3 k-mesh, bands at 1 k-point): 10 s on 4 vCPUs (AMD EPYC).", "BoltzTraP2, band interpolation and Boltzmann transport (24 atoms, 5 bands, 383 irreducible k-points): 4 s on 4 vCPUs (Intel Xeon).", "Together these used 24 vCPU-minutes."]}}